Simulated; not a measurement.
{"formula": "RbBiCoF6", "space_group": "P3", "property": "band gap", "method": {"name": "HSE06, without phonons or spin–orbit coupling, but for the values that name the coupling", "program": "dft", "known_error": "In our tests on 44 magnetic insulators of 3d metals, HSE06 missed the measured gap, mostly an edge of absorption, by 0.7 eV on average, and was usually too wide."}, "notes": ["The least direct gap is taken within one spin.", "HSE06's band edges were sought on its k-mesh, at points where the ground state's bands lie at or near their edges, and where its own levels pointed to a narrower gap. So a place that symmetry doesn't fix is usually taken from those bands, and is only rough.", "Excitations within a partly filled d shell can absorb light far below this gap.", "That is with the moments along c, and is only an estimate, since a magnet's band edges may be other states in the two methods.", "Coordinates of k are in the reciprocal axes of the conventional cell.", "The remaining notes are on the crystal's structure and ground state.", "r²SCAN+U can choose the wrong magnetic order, or give one to a crystal that really has none."], "caution": "The crystal's structure or ground state is in some doubt; see the notes after the results.", "values": {"band_gap_eV": 4.77, "gap_type": "indirect", "valence_top_at": "near k = (0.67, −0.33, 0.08)", "conduction_bottom_at": "A", "least_direct_gap_eV": 4.96, "least_direct_gap_at": "A", "band_gap_with_spin_orbit_eV": 4.47, "sizes_of_the_largest_moments_within_atomic_spheres_μB": {"Co": 2.65}}, "structure": {"cell": {"a": 5.802, "c": 5.282}, "sites": [["Rb", "1a", 0, 0, 0], ["Bi", "1b", "1/3", "2/3", 0.4933], ["Co", "1c", "2/3", "1/3", 0.4057], ["F", "3d", 0.0194, 0.4417, 0.2121], ["F", "3d", 0.3442, 0.2803, 0.6018]], "relaxed_in": "r²SCAN+U (U = 2.3 eV on Co)", "starting_structure": "a calculated one from the Alexandria database"}, "ground_state": {"method": "r²SCAN+U", "program": "dft", "energy_above_hull_meV_per_atom": 74, "band_gap_eV": 3.85, "band_gap_with_spin_orbit_eV": 3.55, "magnetic_order": "ferromagnetic", "kind_of_order_is_decided_in_this_method": false}, "notes_on_the_results": {"notes": ["Both edges belong to the minority spin.", "The gap with spin–orbit coupling is HSE06's, less the 0.30 eV that the coupling takes from the gap in r²SCAN+U on this structure.", "The remaining notes are on the crystal's structure and ground state.", "The magnetic order is undecided, since the lowest states are too close to rank with confidence.", "The gap depends on the order: in r²SCAN+U and on the same k-points, another state, with opposed spins and no net moment, has a gap that is 0.13 eV wider."]}, "run_times": {"this_property": ["HSE06 single point with band energies (9 atoms, 4×4×4 k-mesh, bands at 2 k-points, spin-polarised): 65 s on 16 vCPUs (Intel Xeon)."]}}